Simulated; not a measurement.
{"formula": "Be4Te3Se", "space_group": "P-4m2", "property": "point defect", "of": {"defect": "Li on Be's site", "site": ["Be", "2g", 0, 0.5, 0.6103]}, "method": {"name": "r²SCAN supercell at one k-point, searched from several starting structures in PBEsol, corrected for its size, and set against HSE06's band edges", "program": "VASP 6.6.1, with our DFT code for the band edges and the permittivity, and pydefect 0.10.1 for the correction", "known_error": "Twenty-four acceptors' levels were 0.26 eV from measured ones on average, and mostly too deep; formation energies were 0.5 eV off for Schottky and Frenkel pairs, nearly all in halides, and a like calculation of neutral oxygen vacancies was 0.8 eV off."}, "notes": ["Charges from +1 to −1 were calculated, in a supercell of 64 atoms whose images lie 11.1 Å apart. There, at one mean-value k-point, away from Γ, VASP relaxed nine defect structures with PBEsol, and then, with r²SCAN, the best at each charge that the defect held. A relaxation stops, often at its first step in the second functional, once it is predicted to gain under 4 meV more in the first or 8 meV in the second, and that gain is counted. One that runs out of steps may have up to 50 meV left. The size correction (after Kumagai and Oba) uses a static permittivity of 8.1 to 8.2 by axis. Of two sites it is on the one that is lowest at a charge of −1, by 0.35 eV in PBEsol. Its other charges were started only there, and on another site its levels may differ.", "The remaining notes are on the crystal's structure and ground state.", "The gap in r²SCAN is typically 20 to 30% too narrow, by our tests.", "With spin–orbit coupling a gap in r²SCAN is usually too narrow, so it needn't be nearer the real one than the gap without."], "caution": "Some of these results are doubtful; see the notes after them.", "values": {"host_band_gap_eV": 2.63, "stable_charges": [0, -1], "transition_levels": [{"charges": "0/-1", "above_valence_band_eV": 0.1, "below_conduction_band_eV": 2.53, "kind": "shallow acceptor"}], "formation_energy_with_fermi_level_at_valence_band_top_eV": {"0": 1.15, "-1": 1.25}, "formation_energy_with_fermi_level_in_mid_gap_eV": -0.07, "growth_for_these_energies": {"favours_the_defect": "most", "chemical_potentials_from_elements_at_0_K_eV": {"Li": -1.79, "Be": -0.93}, "in_equilibrium_with": ["the phases into which the crystal would decompose, in its place", "elemental Te", "solid BeTe from the Materials Project", "solid Li₂Te from the Materials Project"]}}, "structure": {"cell": {"a": 3.92, "c": 11.049}, "sites": [["Be", "2g", 0, 0.5, 0.13], ["Be", "2g", 0, 0.5, 0.6103], ["Te", "1a", 0, 0, 0], ["Te", "2f", 0.5, 0.5, 0.2595], ["Se", "1d", 0, 0, 0.5]], "relaxed_in": "r²SCAN", "starting_structure": "a calculated one, made by putting other elements into a structure from the Materials Project or the Crystallography Open Database and relaxing it with the learned potential PET-OMat"}, "ground_state": {"method": "r²SCAN", "program": "our DFT code", "energy_above_hull_meV_per_atom": 28, "magnetic_order": "none"}, "notes_on_the_results": {"notes": ["Aligned by the mean electrostatic potential, HSE06's valence-band top lies 0.30 eV below r²SCAN's, and its conduction-band bottom 0.03 eV above r²SCAN's, whose gap is 2.30 eV with the supercell's settings. These values leave out spin–orbit coupling, which narrows the ground state's gap by 0.28 eV. Unless it is said below, a deep level stays put while those edges move, so its depth changes by that edge's shift.", "The level (0/−1) is shallow: no deeper state of its hole was found by a search that began in PBEsol, and a hydrogen-like model with a calculated band mass of 0.48 free-electron masses binds it by roughly 0.098 eV.", "At a charge of −1, it has 2 Se at 2.45 Å and 2 Te at 2.61 Å, where Be had 2 Se at 2.31 Å and 2 Te at 2.43 Å.", "These energies put the crystal 28 meV per atom above its competing phases of other formulas, which is within the functional's error, so it is taken as level with them, which narrows the chemical potentials' range or fixes them.", "With the Fermi level less than 1.38 eV below the conduction-band bottom its energy is below zero, so it would form until it had pushed the Fermi level back.", "Only the nearest neighbours are listed, so longer bonds may be left out. HSE06 often makes so wide a gap too narrow, by a few tenths of an eV or, in the widest, by over 2 eV, so levels may lie further from one edge or both than is given, and one just inside the true gap may be missed. The edges' error also passes into the formation energies of charged states, and of those with a shallow or localised carrier."]}, "run_times": {"this_property": ["Our DFT code, r²SCAN single point (8 atoms, 50 k-points): 6 s on 4 vCPUs (AMD EPYC).", "Our DFT code, HSE06 single point with band energies (8 atoms, 50 k-points, bands at 3 k-points): 40 s on 16 vCPUs (AMD EPYC).", "Our DFT code, r²SCAN single point with band energies (8 atoms, 128 k-points, bands at 4 k-points): 10 s on 4 vCPUs (AMD EPYC).", "Our DFT code, r²SCAN DFPT Γ-point phonons, permittivity and Born charges with their ground state (8 atoms, 100 k-points, further k-points of its own for the field's response): 30 s on 16 vCPUs (AMD EPYC).", "pydefect, finite-size charge corrections, 8 runs: 2 to 3 s each on 4 vCPUs (AMD EPYC), summing to 22 s.", "Its runs, timed or not, include those on the perfect crystal, and any on an element, but not those behind its hull of competing phases."]}}